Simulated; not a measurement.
{"formula": "Ag5V12O32", "space_group": "Cm", "property": "magnetic ground state among collinear orders", "method": {"name": "r²SCAN+U (U = 1 eV on V)", "program": "dft", "known_error": "On oxides and halides with a U in our tests, it told rightly whether a magnet has a net moment or is an antiferromagnet in 158 of 184, missed measured ordered moments by 0.3 μB on average, and gave an order to 10 of 11 that really have none. Its competing phases and elements may have used any of our builds. Put on one zero, their energies agreed within 0.13 meV per atom in nine of ten, but about one magnetic run in fifty ended in another state."}, "notes": ["The moments are spins alone, and a site's is that within a sphere whose radius is about 0.4 of its atom's shortest bond.", "A label such as V2 counts that element's sites, in the structure's order.", "The polarisation is averaged over about 0.1 eV."], "caution": "Some of these results are doubtful; see the notes after them.", "values": {"magnetic_order": "ferromagnetic", "kind_of_order_is_decided_in_this_method": false, "net_moment_μB_per_formula_unit": 1.0, "magnetisation_T": 0.019, "site_moments_μB": {"V2": 0.2, "V3": 0.06, "V5": 0.17, "V6": 0.05, "V7": 0.2, "V9": 0.06, "O1": -0.05, "O3": -0.04, "O9": -0.04, "O11": -0.03, "O20": -0.04, "O22": -0.04}, "spin_polarisation_at_fermi_level_percent": 100, "whole_band_gap_of_the_insulating_spin_eV": 1.65, "list_of_orders": [{"order": "parallel spins", "energy_meV_per_magnetic_atom": 0}, {"order": "spins opposed in none of the V7–V7 pairs at 3.58 Å, none of the V5–V7 pairs at 5.40 Å, none at 6.88 Å and half of the V2–V7 pairs at 7.42 Å", "energy_meV_per_magnetic_atom": 0.1}, {"order": "spins opposed in none of the V7–V7 pairs at 3.58 Å, all of the V5–V7 pairs at 5.40 Å, none at 6.88 Å and all of the V2–V7 pairs at 7.42 Å (0.2 μB on only 3/4 of the V)", "energy_meV_per_magnetic_atom": 0.1}]}, "structure": {"cell": {"a": 14.934, "b": 7.168, "c": 12.103, "beta": 107.42}, "sites": [["Ag", "2a", 0, 0, 0], ["Ag", "2a", 0.1428, 0, 0.3435], ["Ag", "2a", 0.5025, 0, 0.0018], ["Ag", "4b", 0.3197, 0.2518, 0.6421], ["V", "2a", 0.249, 0, 0.8602], ["V", "2a", 0.2798, 0, 0.1269], ["V", "2a", 0.3622, 0, 0.4049], ["V", "2a", 0.7496, 0, 0.8622], ["V", "2a", 0.7786, 0, 0.131], ["V", "2a", 0.8573, 0, 0.4027], ["V", "4b", 0.0407, 0.2494, 0.5146], ["V", "4b", 0.0715, 0.2502, 0.7821], ["V", "4b", 0.4602, 0.2493, 0.2378], ["O", "2a", 0.0028, 0, 0.4942], ["O", "2a", 0.1103, 0, 0.7825], ["O", "2a", 0.1715, 0, 0.0525], ["O", "2a", 0.2648, 0, 0.2789], ["O", "2a", 0.3079, 0, 0.7665], ["O", "2a", 0.3153, 0, 0.5108], ["O", "2a", 0.331, 0, 0.9946], ["O", "2a", 0.4296, 0, 0.2489], ["O", "2a", 0.5026, 0, 0.4925], ["O", "2a", 0.6105, 0, 0.7834], ["O", "2a", 0.6717, 0, 0.0511], ["O", "2a", 0.7623, 0, 0.279], ["O", "2a", 0.8086, 0, 0.7685], ["O", "2a", 0.8134, 0, 0.5105], ["O", "2a", 0.8312, 0, 0.9957], ["O", "2a", 0.9294, 0, 0.2479], ["O", "4b", 0.0057, 0.2501, 0.1316], ["O", "4b", 0.0125, 0.2498, 0.8756], ["O", "4b", 0.0579, 0.248, 0.3635], ["O", "4b", 0.1488, 0.2479, 0.5904], ["O", "4b", 0.2101, 0.2496, 0.86], ["O", "4b", 0.3183, 0.2501, 0.1493], ["O", "4b", 0.3917, 0.2503, 0.3951], ["O", "4b", 0.4896, 0.249, 0.6478]], "relaxed_in": "r²SCAN+U (U = 1 eV on V)", "starting_structure": "a calculated one from the Materials Project"}, "ground_state": {"method": "r²SCAN+U", "program": "dft", "energy_above_hull_meV_per_atom": 1}, "notes_on_the_results": {"notes": ["By their coarse meshes of k-points, the list's energies can be several meV off.", "The magnetic order is undecided, since the lowest states are too close to rank with confidence. One of them has opposed spins and no net moment, and the values are for another. The pairs that O bridges at over 140° are V–O–V at 3.58 Å (145 to 146°).", "This is the lowest state found from 16 collinear starts. The list's distances and energies, per magnetic atom, are from rougher runs with fewer k-points, on the structure relaxed from parallel spins. With the full k-points, and relaxed only where that promised a gain, the best other state lies within 0.1 meV per magnetic atom of it. The list leaves out further states, from +0.3 up. The atoms that count as magnetic here are 1/3 of the V.", "The electrons with a U may settle in several states, and this is the lowest that a search found in this cell.", "The ground state's Fermi level lies about 0.3 eV above a gap of about 0.8 eV, with 1 electron between them for every 49 atoms. It is a half-metal, with its gap in the minority spin.", "The crystal comes out as a metal with its U, which suits insulators: a U favours moments, and an order of charges or orbitals that would open a gap can be missed."]}}